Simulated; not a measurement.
{"step": "cyclo[C(C(CH)(CH2))CH(O)CHC(C)CHCH]* → cyclo[C(C(C)(CH2))CH(O)CHC(C)CHCH]* + H*", "face": "Ru(0001)", "about": "Part of a network of reactions for the thermal atomic layer deposition of Ru on itself. The slab was cut from the crystal at rev-vdW-DF2's lattice (a = 2.711, c = 4.276 Å), and is 6.4 Å thick, with its lowest 50% of atoms held. In rev-vdW-DF2's tests of this slab with Cl, CO and an adatom, a finer k-mesh than the energies' moved an energy of adsorption by up to 0.01 eV (0.5%), a wider cell (where the site was the same) by 0.01 eV (0.6%), and more held layers by 0.07 eV (3.3%), where the percentages are of those energies' mean size.", "method": "Plane-wave PAW DFT in our DFT code. rev-vdW-DF2 made the structures and vibrations, from starts that learned potentials proposed, and r²SCAN+rVV10, optB88-vdW and RPBE are single points on those structures. optB88-vdW is close kin to rev-vdW-DF2, so their agreement shows little, and RPBE has no dispersion, so it binds large fragments too weakly. A star marks what is adsorbed. Each fragment is alone in its cell on a clean face, where a film that grows is crowded and rough. Energies are electronic, with no zero-point energy unless they say so. The slab is Ru100, with its lowest 50 atoms held, in a cell of 1.59 nm² by 22.5 Å, with a dipole correction. Its k-mesh is 2×2 shifted for structures and 3×3 shifted for energies, which are extrapolated from a Gaussian smearing of 0.2 eV. Each energy had a search for lower electronic states. rev-vdW-DF2's also tested for a magnet, and the other methods have spin only where it found one. Wavenumbers are with the slab held still, so by the reduced mass the stretch of a bond to one of its atoms is too low, by up to about half where that atom is much the lighter. Reactants and products are each at their lowest found, and apart, from runs that aren't among those timed here. Atoms count as bonded within 1.22 times the sum of their covalent radii plus 0.1 Å, and hollows of different stacking aren't told apart.", "search": "The learned potential PET-MAD began 18 scans and 40 guesses with the bonds half made, and refined the lowest, which it also tried at 24 other places. Another learned potential climbed from 32 copies of the lowest tops. DFT tried 1 of the lowest paths, and a lower one may exist. Moves between sites and conformers are taken to be faster than the step. One calculator jumped between all these structures, which is the likely cause of any warning on its trajectory's energy.", "known_errors": ["Against 15 barriers of small molecules on Ru, Rh, Ir and NiAl, derived from measurements (three are those of functionals that match molecular beams, one of them RPBE), the mean absolute error was 0.41 eV (46% of the mean size) in rev-vdW-DF2, 0.50 (55%) in r²SCAN+rVV10, 0.35 (39%) in optB88-vdW and 0.16 (18%) in RPBE. On average rev-vdW-DF2 put the 7 from the gas 0.56 eV (77%) too low, the 5 splittings on the surface 0.29 eV (31%) too low and the 3 recombinations 0.28 eV (22%) too high. In rev-vdW-DF2, 29 differences between them of over 0.2 eV (0.87 on average) were 58% off, and 86% had the right sign. So rev-vdW-DF2 missed our pass mark (0.2 eV and 25%, with differences under 50% off and 85% right in sign). RPBE met it. Trends between faces are barely tested. No measured case had a halogen, a precursor or a large ligand, or was on Mo or a silicide.", "A random 162 steps were searched again on PET-MAD alone, about three times as hard and from another seed. In rev-vdW-DF2 its top was over 0.1 eV lower (about 14% of a typical barrier) in 24, and that much higher in 11. Only 10 of the lower ones were converged saddles that lead to the products, and those were at most 0.5 eV lower.", "As a test of the program alone, VASP made r²SCAN+rVV10 single points on the same structures for 1099 steps of smaller fragments without spin. Its barriers differed from our DFT code's by a mean 0.004 eV (0.6% of their mean size), and by at most 0.03."], "outcome": "The top is a saddle that was converged on DFT's forces, with a negative curvature along its mode. DFT relaxations from its two sides gave the structures before and after it. Those could stop at 0.05 eV/Å, so either may be a shelf and no true minimum.", "top_above_the_reactants_eV": {"rev-vdW-DF2": 0.43, "r²SCAN+rVV10": 0.4, "optB88-vdW": 0.49, "RPBE": 0.53, "range": "0.13 eV, 28% of their mean size (0.09 eV without RPBE)"}, "reaction_energy_eV": {"rev-vdW-DF2": -0.26, "r²SCAN+rVV10": -0.35, "optB88-vdW": -0.21, "RPBE": -0.17, "range": "0.18 eV, 73% of their mean size (0.14 eV without RPBE)", "signs": "agree"}, "rates": {"about": "By transition-state theory, at kT/h over the highest in free energy of the top and the two sides, with no tunnelling, diffusion or count of equivalent paths. Where two fragments meet, a constant is per site, and is to be multiplied by both coverages. The adsorbate's atoms vibrate harmonically on a rigid slab, with imaginary modes and those under 50 cm⁻¹ raised to that, which understates the entropy of what is loosely bound.", "°C": [200, 300, 400], "forward": {"rev-vdW-DF2_zero_point_change_to_the_top_eV": -0.1, "rev-vdW-DF2_prefactor_over_the_top_at_300_°C_per_s": "5.3e+12", "log10_rate_constant_per_s": {"rev-vdW-DF2": [9.1, 9.8, 10.2], "r²SCAN+rVV10": [9.5, 10.1, 10.5], "optB88-vdW": [8.5, 9.3, 9.8], "RPBE": [8.1, 8.9, 9.5], "range": [1.4, 1.2, 1.0], "range_without_RPBE": [1.0, 0.8, 0.7]}}, "backward": {"rev-vdW-DF2_zero_point_change_to_the_top_eV": -0.01, "rev-vdW-DF2_prefactor_over_the_top_at_300_°C_per_s": "1.1e+13", "log10_rate_constant_per_s": {"rev-vdW-DF2": [5.7, 7.0, 8.0], "r²SCAN+rVV10": [5.2, 6.6, 7.6], "optB88-vdW": [5.7, 7.0, 7.9], "RPBE": [5.6, 7.0, 7.9], "range": [0.5, 0.4, 0.4], "range_without_RPBE": [0.5, 0.4, 0.4]}}}, "in_rev-vdW-DF2": {"apart": {"cyclo[C(C(CH)(CH2))CH(O)CHC(C)CHCH]*": "C to 3 Ru; C to 1 Ru (×7); C to 2 Ru; O to 1 Ru", "cyclo[C(C(C)(CH2))CH(O)CHC(C)CHCH]*": "C to 3 Ru (×2); C to 1 Ru (×7); O to 1 Ru", "H*": "H to 3 Ru"}, "along_the_path": {"before": {"eV_against_the_top_on_the_structures_mesh": -0.32, "parting_C9–H10_Å": 1.13, "bonded": "C to 3 Ru (×2); C to 1 Ru (×7); O to 1 Ru"}, "top": {"eV_against_the_top_on_the_structures_mesh": 0.0, "parting_C9–H10_Å": 1.57, "bonded": "C to 3 Ru (×2); C to 1 Ru (×7); H to 1 Ru; O to 1 Ru"}, "after": {"eV_against_the_top_on_the_structures_mesh": -0.68, "parting_C9–H10_Å": 3.2, "bonded": "C to 3 Ru (×2); C to 1 Ru (×7); H to 3 Ru; O to 1 Ru"}}, "at_the_top": {"bonds_to_the_slab_Å": {"C1–Ru(s)": [1.97, 1.97, 2.21], "C2–Ru(s)": [2.19], "C3–Ru(s)": [2.33], "C5–Ru(s)": [2.39], "C7–Ru(s)": [2.22], "C8–Ru(s)": [2.22], "C9–Ru(s)": [1.97, 2.02, 2.16], "H10–Ru(s)": [1.68], "C11–Ru(s)": [2.23], "O16–Ru(s)": [2.0], "C17–Ru(s)": [2.25]}, "own_bonds_Å": {"C1–C2": 1.43, "C2–C3": 1.47, "C3–C5": 1.4, "C5–C7": 1.48, "C7–C8": 1.43, "C8–C9": 1.46, "C8–C11": 1.48, "C7–C14": 1.54, "C14–O16": 1.41, "C2–C17": 1.42, "C14–C17": 1.5}, "bader_charge_e": -1.75, "bader_charges_e": {"C1": -0.49, "C2": -0.06, "C3": -0.1, "C5": -0.09, "C7": -0.1, "C8": -0.04, "C9": -0.47, "C11": -0.16, "C14": 0.56, "O16": -0.96, "C17": -0.11}, "work_function_eV": {"clean": 5.29, "with_it": 4.73}, "d_band_centre_of_the_bonded_atoms_when_clean_eV": -1.46, "largest_move_of_a_slab_atom_Å": 0.2, "wavenumbers_cm-1": "854i 154 164 218 269 293 317 347 364 385 399 424 442 467 476 498 521 553 595 606 614 629 650 671 728 740 780 827 858 916 931 979 987 1004 1056 1083 1165 1191 1227 1244 1253 1258 1330 1368 1386 1394 1435 1769 2823 2978 3002 3060 3077 3089", "structure_Å": "C1 0.00 0.00 1.22; C2 1.13 -0.25 2.07; C3 2.10 0.84 2.30; H4 1.75 1.78 2.71; C5 3.46 0.47 2.35; H6 4.18 1.18 2.77; C7 3.86 -0.95 2.24; C8 5.25 -1.24 2.05; C9 5.94 -0.24 1.24; H10 6.04 1.24 1.74; C11 5.88 -2.57 2.18; H12 5.29 -3.31 2.74; H13 6.92 -2.52 2.51; C14 2.87 -2.04 2.66; H15 2.93 -2.19 3.76; O16 3.10 -3.29 2.05; C17 1.49 -1.61 2.24; H18 0.69 -2.34 2.41; Ru(s) -1.20 -1.03 0.05; Ru(s) 1.59 -1.01 0.07; Ru(s) 0.23 1.54 0.02; Ru(s) 2.96 1.36 0.20; Ru(s) 4.30 -1.01 0.06; Ru(s) 7.23 -1.03 -0.01; Ru(s) 5.72 1.40 0.10; Ru(s) 5.74 -3.32 0.08; Ru(s) 2.99 -3.35 0.06"}}, "notes": ["Whatever has over nine atoms other than H is in a wider cell than the rest. Each energy is taken against its own cell's clean slab."], "run_times": ["a search for a fragment's poses with the learned potential PET-MAD (118 atoms): 1,109 s on 16 vCPUs (AMD EPYC).", "a search for a step's saddles with the learned potential PET-MAD (118 atoms): 1,453 s on 16 vCPUs (AMD EPYC).", "rev-vdW-DF2 search for a saddle and its ends in our DFT code, with the learned potential PET-MAD choosing the steps (118 atoms): 1,044 s on 16 vCPUs (AMD EPYC).", "rev-vdW-DF2 relaxation of a slab in our DFT code (100 atoms): 82 s on 16 vCPUs (AMD EPYC).", "rev-vdW-DF2 single point on a slab in our DFT code, with a search for lower electronic states, 3 runs (100 to 118 atoms): 38 to 1,109 s each on 16 vCPUs (AMD EPYC).", "r²SCAN+rVV10 single point on a slab in our DFT code, with a search for lower electronic states, 2 runs (100 to 118 atoms): 295 to 523 s each on 16 vCPUs (AMD EPYC).", "optB88-vdW single point on a slab in our DFT code, with a search for lower electronic states, 2 runs (100 to 118 atoms): 97 to 155 s each on 16 vCPUs (AMD EPYC).", "RPBE single point on a slab in our DFT code, with a search for lower electronic states, 2 runs (100 to 118 atoms): 71 to 132 s each on 16 vCPUs (AMD EPYC).", "searches for saddles and their ends with a learned potential, and not DFT (118 atoms): 20 s on one shared H100.", "rev-vdW-DF2 force constants of an adsorbate by finite differences in our DFT code, 3 runs (118 atoms): 1,499 to 2,060 s each on 16 vCPUs (AMD EPYC)."]}